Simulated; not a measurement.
{"formula": "Cs3PdH5", "space_group": "P4/mbm", "property": "dielectric response", "method": {"name": "r²SCAN perturbation theory, at 0 K", "program": "dft", "known_error": "In our tests against measurements, in r²SCAN, electronic permittivities under 5, in transition metals' compounds, were typically 10% off (4 crystals), and static ones under 20 were 4% off (85, mostly measured at room temperature)."}, "notes": ["The indices and the reflectance, at normal incidence, hold well below the gap and above the vibrations, and the polarisability is by Clausius and Mossotti's relation. A single permittivity is a mean over directions, and the single index and the reflectance follow from the mean electronic permittivity. The principal indices are listed lowest first, and the birefringence is their spread.", "Tensors have x along a and y in the plane of a and b, and a Born tensor is that of the atom at its site's listed position, with a row for each direction of the field. An element's sites are numbered in the structure's order.", "The listed frequencies are harmonic, at Γ and transverse, with each degenerate set given once. Stability away from Γ wasn't calculated.", "The remaining notes are on the crystal's structure and ground state.", "The gap in r²SCAN is typically 20 to 30% too narrow, by our tests."], "structure": {"cell": {"a": 8.14, "c": 6.316}, "sites": [["Cs", "2a", 0, 0, 0], ["Cs", "4h", 0.1838, 0.6838, 0.5], ["Pd", "2d", 0, 0.5, 0], ["H", "2b", 0, 0, 0.5], ["H", "8k", 0.3974, 0.8974, 0.1823]], "relaxed_in": "r²SCAN", "starting_structure": "a calculated one from the Materials Project"}, "values": {"static_permittivity": 9.97, "electronic_permittivity": 3.2, "ionic_permittivity": 6.77, "refractive_index": 1.79, "principal_refractive_indices": [1.773, 1.773, 1.819], "birefringence": 0.047, "reflectance_below_the_gap": 0.08, "electronic_polarisability_Å3_per_formula_unit": 21.1, "static_permittivity_tensor": [[10.6, 0, 0], [0, 10.6, 0], [0, 0, 8.77]], "electronic_permittivity_tensor": [[3.14, 0, 0], [0, 3.14, 0], [0, 0, 3.31]], "born_charges_e": [{"site": "Cs1", "mean": 1.23, "tensor": [[1.27, -0.03, 0], [0.03, 1.27, 0], [0, 0, 1.14]]}, {"site": "Cs2", "mean": 1.18, "tensor": [[1.13, 0.06, 0], [0.06, 1.13, 0], [0, 0, 1.27]]}, {"site": "Pd", "mean": -0.52, "tensor": [[-0.72, -0.63, 0], [-0.63, -0.72, 0], [0, 0, -0.13]]}, {"site": "H1", "mean": -1.11, "tensor": [[-1.1, 0.06, 0], [-0.06, -1.1, 0], [0, 0, -1.12]]}, {"site": "H2", "mean": -0.49, "tensor": [[-0.43, -0.12, 0.41], [-0.12, -0.43, 0.41], [0.43, 0.43, -0.61]]}], "infrared_active_frequencies_cm-1": [29, 32, 54, 57, 63, 79, 85, 407, 613, 709, 735, 745, 755, 1489, 1505], "permittivity_that_each_adds": [1.7, 0.61, 0.4, 0.05, 1.01, 1.05, 0.59, 0.62, 0.46, 0.06, 0.03, 0.0, 0.0, 0.1, 0.08], "other_optical_frequencies_cm-1": [29, 34, 51, 55, 57, 73, 77, 78, 295, 301, 336, 362, 430, 741, 742, 743, 757, 757, 1496, 1852, 1870, 1871], "highest_polar_longitudinal_frequency_cm-1": 1559}, "ground_state": {"method": "r²SCAN", "program": "dft", "energy_above_hull_meV_per_atom": 0, "magnetic_order": "none"}, "notes_on_the_results": {"notes": ["Of the 6.77 that the ions add to the mean permittivity, 1.70 comes from the vibration at 29 cm⁻¹ (kinetic energy 93% Cs), 1.05 from that at 79 cm⁻¹ (66% Pd and 32% Cs) and 1.01 from that at 63 cm⁻¹ (60% Pd and 38% Cs). The polar vibrations' mean frequency, weighted by what each adds and taken over inverse squares, is 45 cm⁻¹.", "The lowest optical vibration's kinetic energy is 93% Cs, and the highest one's 100% H.", "The structure's symmetry forbids piezoelectricity."]}, "run_times": {"this_property": ["r²SCAN DFPT Γ-point phonons, permittivity and Born charges with their ground state (18 atoms, 48 k-points, further k-points of its own for the field's response): 40 s on 16 vCPUs (AMD EPYC)."]}}